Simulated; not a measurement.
{"formula": "Mn3AlC", "space_group": "Pm-3m", "property": "surface energy and work function", "of": {"face": "(1 0 0)", "terminations": ["MnAl, with Mn2C at 1.96 Å beneath it as cut", "Mn2C, with MnAl at 1.96 Å beneath it as cut"]}, "method": {"name": "r²SCAN on a slab", "program": "dft", "known_error": "In our r²SCAN tests on four faces of Fe and Ni, work functions were 0.25 to 1.0 eV too low, and Fe's mean surface energy matched measurement; other magnets' are untested."}, "notes": ["The slab was started in the crystal's magnetic order, and no other was tried at the face.", "The surface stress is rough: in our test on one face of a metal, it went from 0.8 to 1.9 N/m with the mesh and the thickness.", "The moments are sizes, for each element's outermost atoms, however deep those lie. Each is within a sphere whose radius is about 0.4 of its atom's shortest bond, so a change in that bond at the face changes the value by that alone.", "The cut breaks 25.1 Mn–Al (2.76 Å), 25.1 Mn–Mn (2.80 Å) and 6.3 Mn–C (1.94 Å) bonds per nm², for the two new faces together.", "The slab's two sides differ, so its energy and stress are their means, and any pair of numbers is in the order of the terminations.", "The slab is bare and stoichiometric. A learned potential (PET-OMat) chose its cut and starting positions, from which r²SCAN relaxed it, with its middle held. A reconstruction may have been missed, and no other thickness was tried.", "The remaining notes are on the crystal's structure and ground state.", "A non-collinear magnetic order, of which none was calculated, may be lower.", "r²SCAN can give a metal moments that are too large, or that the real one lacks, and can choose the wrong order."], "caution": "The crystal's structure or ground state is in some doubt; see the notes after the results.", "values": {"mean_surface_energy_J_per_m2": 1.71, "work_function_eV": [4.19, 4.33], "mean_tensile_surface_stress_averaged_over_directions_N_per_m": 1.0, "outer_atoms_move_out_from_slab_middle_A": [{"Al": -0.11, "Mn": 0.09}, {"Mn": -0.11, "C": 0.08}], "moment_within_spheres_of_topmost_atoms_μB": [{"Mn": 3.48}, {"Mn": 3.34}], "their_moment_within_spheres_in_the_crystal_μB": [{"Mn": 2.57}, {"Mn": 2.96}]}, "structure": {"cell": {"a": 3.958}, "sites": [["Mn", "3c", 0, 0.5, 0.5], ["Al", "1a", 0, 0, 0], ["C", "1b", 0.5, 0.5, 0.5]], "relaxed_in": "r²SCAN", "starting_structure": "a calculated one from the Materials Project", "slab": {"atoms": 20, "thickness_A": 15.5, "surface_cell": {"a": 3.99, "b": 3.99, "gamma": 90.0}}}, "ground_state": {"method": "r²SCAN", "program": "dft", "energy_above_hull_meV_per_atom": 0, "magnetic_order": "antiferromagnetic"}, "notes_on_the_results": {"notes": ["Another cut of this face gives 1.67 J/m², as the mean of its two sides.", "The remaining notes are on the crystal's structure and ground state.", "In its magnetic order, a distortion strains the crystal by up to 1.8% and shifts atoms by up to 0.03 Å, which is averaged out in the structure that is given."]}, "run_times": {"this_property": ["The learned potential PET-OMat, first guess at the structure, which DFT may not use (10 atoms): 8 s on 4 vCPUs (Intel Xeon).", "The learned potential PET-OMat, screening and relaxations of candidate slabs, 3 runs (at most 96 atoms): from 39 s (1 face) to 2.5 min (7 faces) on 16 vCPUs (AMD EPYC), summing to 3.9 min.", "r²SCAN relaxation in a fixed cell, 6 runs (spin-polarised, cell with vacuum): from 37 s (20 atoms, 100 k-points, 5 steps) to 2.2 min (50 atoms, 28 k-points, 6 steps) on 16 vCPUs (AMD EPYC), summing to 8.4 min.", "r²SCAN single point, 9 runs (spin-polarised): from 13 s (10 atoms, 1,764 k-points) to 2.5 min (50 atoms, 60 k-points, cell with vacuum) on 16 vCPUs (AMD EPYC), summing to 10 min.", "Together these used 6.0 vCPU-hours.", "These runs were for 6 cuts of its faces together."]}}